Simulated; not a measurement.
{"formula": "Na4Sb3AsSe8", "space_group": "R-3m", "property": "Mössbauer parameters", "of": {"nucleus": "121Sb"}, "method": {"name": "r²SCAN+rVV10", "program": "dft", "known_error": "In our tests its isomer shifts missed 16 measured ones by 0.5 mm/s on average, and its quadrupole couplings missed 83 measured ones of various elements, three of them Sb's, by 10% in the median."}, "notes": ["The parameters are for atoms at rest. Velocities are for the γ ray of 37.13 keV. The coupling is eQVzz, for the ground level's tabulated quadrupole moment Q of −543 mb (Stone, IAEA, INDC(NDS)-0833, 2021).", "The isomer shift is against InSb, from the density at the nucleus by a straight line that is fitted to the measured shifts of 16 sites. In our tests that line put InSb itself at +0.47 mm/s, and not at zero. How well it ranks similar crystals hasn't been tested.", "Spin–orbit coupling is left out, which can move the gradients at and beside Sb. In our tests it moved some heavy elements' by next to nothing, and Bi's in Bi₂Se₃ by over half.", "The remaining notes are on the crystal's structure and ground state.", "Without spin–orbit coupling, a narrow gap in r²SCAN+rVV10 of a compound of Sb, Te, Hg or Tl can be too wide as well as too narrow."], "structure": {"cell": {"a": 8.108, "c": 20.854}, "sites": [["Na", "3a", 0, 0, 0], ["Na", "9e", 0.5, 0, 0], ["Sb", "9d", 0.5, 0, 0.5], ["As", "3b", 0, 0, 0.5], ["Se", "6c", 0, 0, 0.2461], ["Se", "18h", 0.16, 0.84, 0.5766]], "relaxed_in": "r²SCAN+rVV10", "starting_structure": "a calculated one from the Alexandria database"}, "values": {"sites": {"Sb": {"isomer_shift_mm_per_s": -8.45, "quadrupole_coupling_mm_per_s": -0.63, "Vzz_1e21_V_per_m2": 1.43, "asymmetry": 0.66, "Vzz_axis": "at 42° to its shortest bond (to Se)"}}}, "ground_state": {"method": "r²SCAN+rVV10", "program": "dft", "energy_above_hull_meV_per_atom": 40, "magnetic_order": "none"}, "notes_on_the_results": {"notes": ["By Löwdin's projections, Sb's valence shell holds 1.96 s and 2.37 p electrons, of which the p orbital along the axis of Vzz holds 0.78 electrons, and the two across it 0.79 each on average. These counts move charge from anions to cations, so they compare only between sites with like neighbours, and to about 0.03 electron. In our tests an imbalance of under 0.2 electron followed the gradient poorly. In a few test crystals an s electron was worth about −19 mm/s of shift, and a p electron +1."]}, "run_times": {"this_property": ["r²SCAN+rVV10 single point with electric field gradients (16 atoms, 100 k-points): 17 s on 4 vCPUs (AMD EPYC).", "r²SCAN+rVV10 single point (16 atoms, 100 k-points): 22 s on 4 vCPUs (AMD EPYC).", "Together these used 2.6 vCPU-minutes."]}}